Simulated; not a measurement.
{"formula": "AgAuSe4", "space_group": "P2/c", "property": "refractive index and optical absorption", "method": {"name": "r²SCAN by independent particles, moved to HSE06's gap, without excitons, local fields, phonons or spin–orbit coupling", "program": "dft", "known_error": "In our tests on 54 crystals with direct gaps over 1.2 eV, it missed the refractive index measured below the gap by 3% on average, while Abbe numbers were about a quarter too high, and absorption near the edge was often only half the measured."}, "notes": ["Local fields, which are strong in a molecule or a molecular ion, would lower the index most along its bonds, and can halve the birefringence. If p, d or f levels of Au form a band edge, spin–orbit coupling mixes them, which can brighten a weak or forbidden transition, though not one that parity forbids.", "The onsets share the error of HSE06's gap. In our tests on 80 compounds of Cu or Ag, HSE06 missed the measured gap by 0.35 eV on average, and was usually too narrow.", "Coordinates of k are in the reciprocal axes of the conventional cell.", "The remaining notes are on the crystal's structure and ground state.", "r²SCAN puts Cu's and Ag's filled d levels too high, so such a compound's gap is typically 0.6 to 1.1 eV too narrow, and can close."], "structure": {"cell": {"a": 8.391, "b": 4.38, "c": 9.257, "beta": 122.29}, "sites": [["Ag", "2e", 0, 0.0057, 0.25], ["Au", "2b", 0.5, 0.5, 0], ["Se", "4g", 0.2126, 0.4435, 0.2058], ["Se", "4g", 0.3013, 0.1362, 0.0477]], "relaxed_in": "r²SCAN", "starting_structure": "a calculated one from the Open Quantum Materials Database"}, "values": {"refractive_index_at_long_wavelengths": 3.77, "electronic_permittivity": 14.2, "refractive_index_at_589_nm": 3.54, "refractive_index_at_589_nm_by_polarisation": {"nearly perpendicular to the bc plane": 3.01, "along b": 3.43, "at 7° from c": 4.3}, "birefringence_at_long_wavelengths": 0.716, "birefringence_at_589_nm": 1.288, "abbe_number": null, "onset_of_direct_absorption_at_1_per_μm_eV": 1.34, "onset_above_band_gap_eV": 0.78, "onset_of_direct_absorption_at_10_per_μm_eV": 1.43, "direct_absorption_at_589_nm_per_μm": 44, "efficiency_of_an_ideal_solar_cell_0.5_μm_thick_by_direct_absorption_percent": 9.0}, "ground_state": {"method": "r²SCAN", "program": "dft", "energy_above_hull_meV_per_atom": 5, "magnetic_order": "none"}, "notes_on_the_results": {"notes": ["Every transition is moved up by 0.47 eV, which makes the least direct gap 1.34 eV, as in HSE06. The band gap in HSE06 is 0.56 eV, and without phonons nothing is absorbed between the two.", "The transition across r²SCAN's least direct gap, at a point near k = (0.26, 0.19, −0.44), is weak: its Kane energy 2|p|²/m is 0.67 eV, as a mean over polarisations. The first transition at that point whose mean Kane energy is 1 eV or more lies 0.43 eV higher. But absorption is strong just above that gap, so the transition across the least direct gap doesn't describe the edge.", "The polarisations' onsets lie close together: their spread, from where one reaches 1 per μm to where all do, is 0.02 eV.", "Up to 8 eV, the mean ε₂, smoothed, has peaks of 19 at 1.8 eV, 12 at 3.1 eV and 9.1 at 5.2 eV.", "Light of 589 nm lies above the direct gap, so the index there is the real part of a complex one, which we haven't tested and which can change fast with the wavelength. The mean index doesn't rise from 656 nm to 486, where it is 3.86 and 3.05, so it has no Abbe number.", "Sunlight (AM1.5G) offers 64.3 mA/cm² above the band gap of 0.56 eV, of which a film 500 nm thick on a mirror, with no reflection at its front, absorbs 35.0 by direct transitions. With only the radiative loss of a perfect absorber with that gap, a film's efficiency would be 9.0%. With so indirect a gap a real film also absorbs with a phonon's help, as silicon does, and could be far more efficient.", "The remaining notes are on the crystal's structure and ground state.", "The crystal lies 5 meV per atom above another structure of this formula, one built by analogy with a form of CuAuSe₄, in space group P2_1/m."]}, "run_times": {"this_property": ["HSE06 single point with band energies (12 atoms, 54 k-points, bands at 8 k-points): 57 s on 16 vCPUs (AMD EPYC).", "HSE06 single point (12 atoms, 54 k-points): 3.1 min on 16 vCPUs (AMD EPYC).", "r²SCAN single point with independent-particle optics, 2 runs (12 atoms, 120 k-points): 38 s (1 k-point for the optics, 19 empty bands) and 25 min (54 empty bands) on 4 vCPUs (AMD EPYC).", "Together these used 2.8 vCPU-hours."]}}